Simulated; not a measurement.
{"formula": "V5Pt4Ga", "space_group": "P4/mmm", "property": "altermagnetism and spin splitting", "method": {"name": "r²SCAN", "program": "dft", "known_error": "Its classing of a given order agreed with a second analysis for all 137 antiferromagnets in our tests, so it is as sure as the calculated order and structure."}, "notes": ["In the calculated order, spins are opposed in all of the V1–V1 pairs at 2.71 Å and in all of the V2–V2 pairs at 2.71 Å. An element's sites are numbered as they come in the structure. The real crystal's pattern can be another.", "The values leave out spin–orbit coupling.", "The remaining notes are on the crystal's structure and ground state.", "r²SCAN can give a metal moments that are too large, or that the real one lacks, and can choose the wrong order.", "r²SCAN's large moments on V made several metals' volumes over 5% too large in our tests."], "structure": {"cell": {"a": 2.711, "c": 19.384}, "sites": [["V", "1a", 0, 0, 0], ["V", "2g", 0, 0, 0.2], ["V", "2g", 0, 0, 0.4001], ["Pt", "2h", 0.5, 0.5, 0.0999], ["Pt", "2h", 0.5, 0.5, 0.2981], ["Ga", "1d", 0.5, 0.5, 0.5]], "relaxed_in": "r²SCAN", "starting_structure": "a calculated one from the Alexandria database"}, "values": {"is_altermagnet": false, "largest_spin_moment_within_a_sphere_μB": 1.6}, "ground_state": {"method": "r²SCAN", "program": "dft", "energy_above_hull_meV_per_atom": 39, "magnetic_order": "antiferromagnetic"}, "notes_on_the_results": {"notes": ["It isn't an altermagnet, since a translation takes one spin's atoms to the other's, which makes the two spins' bands the same at every k-point. None of the orders that were searched is one."]}}